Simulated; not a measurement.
{"formula": "VMnGa5", "space_group": "Cmmm", "property": "orbital make-up of the electronic states", "method": {"name": "r²SCAN, with Löwdin's projections of the states", "program": "our DFT code", "known_error": "In our tests on 61 crystals, our DFT code and VASP agreed within 0.05 eV on a centre and 1 point on a share nine times in ten, but another choice of orbitals often changes a share by 10 to 60% of itself, and typically moves a centre by 0.1 eV, or by 0.3 for an early metal's d and 0.7 for a metal's p."}, "notes": ["Our DFT code projects the states on free atoms' orbitals, made orthogonal by Löwdin's method, and our own script averages over energy, so counts and shares are approximate.", "A shell's centre is the mean energy of the middle 80% of its filled states, over all its element's atoms, and its marks are the means around their 10% and 90% points. Its count includes its share of the bonds, so a formally empty shell has one too.", "Energies are from the Fermi level, and states are counted down to −12 eV, or −17 for V 3d, Ga 4s and Ga 4p. A shell may have gaps between its marks, so its centre is a mean and needn't be a level. Weight in a distant band can pull a mark far out, and the centre too.", "Densities of states are of both spins, and are converged to about 5%, except beside narrow peaks and in dips. Those at the Fermi level are averaged over about 0.1 eV, so beside a steep edge they take in its tail.", "The rest of the states lies in shells that aren't named, such as most elements' outer s, or in no orbital, as between the atoms. Most metals' empty p shells aren't projected on, so their neighbours' counts and shares take in part of that weight.", "The remaining notes are on the crystal's structure and ground state.", "r²SCAN can give a metal moments that are too large, or that the real one lacks, and can choose the wrong order."], "values": {"filled_shells": {"V 3d": {"electrons_per_atom": 4.1, "centre_eV": -1.73, "lower_mark_eV": -4.7, "upper_mark_eV": -0.4}, "Mn 3d": {"electrons_per_atom": 5.8, "centre_eV": -2.47, "lower_mark_eV": -4.5, "upper_mark_eV": -0.7}, "Ga 4s": {"electrons_per_atom": 1.0, "centre_eV": -6.94, "lower_mark_eV": -10.6, "upper_mark_eV": -2.8}, "Ga 4p": {"electrons_per_atom": 2.2, "centre_eV": -4.08, "lower_mark_eV": -9.1, "upper_mark_eV": -1.0}}, "states_at_the_fermi_level_per_eV_per_atom": 0.25, "mean_states_per_eV_per_atom_in_ranges_from_the_fermi_level": {"−1.5 to 0 eV": 0.54, "−0.3 to 0 eV": 0.29, "0 to 0.3 eV": 0.35, "0 to 1.5 eV": 0.52}, "shares_at_the_fermi_level_percent": {"Ga 4p": 35, "V 3d": 34, "Mn 3d": 21, "Ga 4s": 7, "the rest": 3}, "states_at_the_fermi_level_per_eV_per_atom_of_its_element": {"V 3d": 0.59, "Mn 3d": 0.37, "Ga 4s": 0.023, "Ga 4p": 0.12}}, "structure": {"cell": {"a": 12.538, "b": 12.514, "c": 2.676}, "sites": [["V", "4g", 0.1797, 0, 0], ["Mn", "4i", 0, 0.32, 0], ["Ga", "2c", 0.5, 0, 0.5], ["Ga", "2d", 0, 0, 0.5], ["Ga", "8q", 0.1171, 0.1785, 0.5], ["Ga", "8q", 0.1784, 0.3836, 0.5]], "relaxed_in": "r²SCAN", "starting_structure": "a calculated one from the Materials Project"}, "ground_state": {"method": "r²SCAN", "program": "our DFT code", "energy_above_hull_meV_per_atom": 27, "magnetic_order": "ferromagnetic"}, "notes_on_the_results": {"notes": ["Within 1.5 eV of the Fermi level the density of states, per eV and atom and averaged over about 0.1 eV, is highest (0.83) at the upper end of that range. Within 1.5 eV of the Fermi level it is lowest (0.23) at −0.05 eV."]}, "run_times": {"this_property": ["Our DFT code, r²SCAN single point with density of states (14 atoms, 208 k-points, 1,536-point k-mesh for the density of states, spin-polarised): 82 s on 16 vCPUs (Intel Xeon)."]}}